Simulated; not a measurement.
{"formula": "GaCl3", "space_group": "C2/m", "property": "relaxed structure and ground state", "method": {"name": "PBE", "program": "dft", "in_general": "The crystal is relaxed with density functional theory in a plane-wave PAW code, using PBE, a GGA functional, with spin. DFT starts from a learned potential's guess (PET-MAD or PET-OMat) where that lies near the starting structure, and from the starting structure too where the guess goes far. A few collinear magnetic orders are tried wherever a moment survives, and the relaxation keeps the starting symmetry unless such an order lowers it. All this is at 0 K, for perfectly ordered crystals, without zero-point energy, spin–orbit coupling, a Hubbard U or long-range dispersion forces."}, "caution": "Some of these results are doubtful; see the notes after them.", "structure": {"cell": {"a": 12.896, "b": 7.745, "c": 7.604, "beta": 127.43}, "sites": [["Ga", "4i", 0.154, 0, 0.2217], ["Cl", "4g", 0, 0.2142, 0], ["Cl", "4i", 0.1944, 0, 0.5393], ["Cl", "4i", 0.305, 0, 0.1852]], "relaxed_in": "PBE", "starting_structure": "a measured one from the Crystallography Open Database", "before_relaxation": {"space_group": "C2/m", "cell": {"a": 11.948, "b": 6.855, "c": 7.05, "beta": 125.69}, "sites": [["Ga", "4i", 0.1587, 0, 0.23], ["Cl", "4g", 0, 0.2369, 0], ["Cl", "4i", 0.1924, 0, 0.5591], ["Cl", "4i", 0.3213, 0, 0.1953]]}}, "values": {"volume_Å3_per_atom": 37.7, "density_g_per_cm3": 1.94, "formation_energy_eV_per_atom": -1.155, "band_gap_eV": 4.17, "least_direct_gap_eV": 4.17, "magnetic_order": "none"}, "measured": ["Measured at an unlisted temperature: a = 11.948 Å, b = 6.855 Å, c = 7.050 Å and β = 125.69° (Zeitschrift für Kristallographie 219, 88, 2004; COD 8103997). The relaxed volume is 28.6% larger. In the measured cell, the relaxed fractional coordinates put every atom within 0.17 Å of its measured place."], "notes_on_the_results": {"notes": ["Relaxed GaCl₃: space group C2/m, 8 atoms in the primitive cell, 37.70 Å³ per atom, 1.94 g/cm³", "Neighbours: Ga has 4 Cl (1 at 2.13, 1 at 2.14 and 2 at 2.34 Å) [GaCl₄ tetrahedron, angles 90 to 122°]. Cl1 has 2 Ga at 2.34 Å (90° apart). Cl2 has 1 Ga at 2.14 Å. Cl3 has 1 Ga at 2.13 Å. The shortest Ga–Ga distance is 3.30 Å.", "The strongest bonds, judged by their lengths, form separate Ga₂Cl₆ groups, and the shortest contact between those is Cl–Cl at 3.99 Å.", "Formation energy: −1.155 eV per atom, from α-Ga (space group Cmce) and Cl₂ molecules.", "Magnetism: no moments survive from a start with parallel spins.", "Band gap (PBE): 4.17 eV, direct, at Γ. The valence bands are as high at a point near k = (0, 0.42, 0), to within 0.01 eV. Here k is in the reciprocal axes of the conventional cell."], "on_the_method": {"caveats": ["Its layers, chains or molecules are all but unbound in this functional, so its volume probably depends on where the relaxation stopped."]}}, "run_times": {"this_calculation": ["PBE single point (8 atoms, 48 k-points, spin-polarised): 5 s on 4 vCPUs (AMD EPYC).", "PBE relaxation, 2 runs (8 atoms): 4 s (3×3×3 k-mesh, 2 steps) and 12 s (48 k-points, 10 steps) on 4 vCPUs (AMD EPYC).", "PBE relaxation (8 atoms, 5×5×5 k-mesh, 2 steps): 4 s on 16 vCPUs (AMD EPYC).", "PBE single point with band energies, 2 runs (8 atoms, 3×3×3 k-mesh): 4 s (bands at 14 k-points) and 8 s (bands at 78 k-points) on 4 vCPUs (AMD EPYC).", "Together these used 3.3 vCPU-minutes."]}}